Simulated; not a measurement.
{"formula": "V2O5", "space_group": "C2/m", "property": "point defect", "of": {"defect": "interstitial O"}, "method": {"name": "DD-RSH-CAM supercell at one k-point, with the atoms held where r²SCAN+rVV10 left them after a search in PBEsol, and corrected for its size", "program": "VASP 6.6.1, with our DFT code for the band gap and the permittivities, and pydefect 0.10.1 for the correction", "known_error": "This sort of defect wasn't checked systematically, but donors' levels deeper than 0.1 eV were 0.4 eV from measured ones on average, and anion vacancies' 0.2 eV."}, "notes": ["Charges from +4 to −2 were calculated, in a supercell of 70 atoms whose images lie 10.4 Å apart. There, at one mean-value k-point, away from Γ, VASP relaxed 22 defect structures with PBEsol, and then, with r²SCAN+rVV10, the best at each charge that the defect held. A relaxation stops, often at its first step in the second functional, once it is predicted to gain under 4 meV more in the first or 8 meV in the second, and that gain is counted. One that runs out of steps may have up to 50 meV left. The size correction (after Kumagai and Oba) uses a static permittivity of 5 to 25 by axis.", "Each charge's spin was chosen in PBEsol, at a k-point that splits degenerate levels, so a higher one may be the true one. Only its likeliest places were calculated, so a lower one may have been missed. Only the nearest neighbours are listed, so longer bonds may be left out.", "The remaining notes are on the crystal's structure and ground state.", "The gap in r²SCAN+rVV10 is typically 20 to 30% too narrow, by our tests."], "caution": "Some of these results are doubtful; see the notes after them.", "values": {"host_band_gap_eV": 4.31, "stable_charges": [4, 2, 0, -2], "transition_levels": [{"charges": "+4/+2", "above_valence_band_eV": 1.27, "below_conduction_band_eV": 3.04}, {"charges": "+2/0", "above_valence_band_eV": 2.82, "below_conduction_band_eV": 1.49}, {"charges": "0/-2", "above_valence_band_eV": 3.78, "below_conduction_band_eV": 0.53}]}, "structure": {"cell": {"a": 11.509, "b": 3.539, "c": 4.241, "beta": 90.38}, "sites": [["V", "4i", 0.1483, 0, 0.1091], ["O", "2a", 0, 0, 0], ["O", "4i", 0.1467, 0, 0.4811], ["O", "4i", 0.3186, 0, 0.9988]], "relaxed_in": "r²SCAN+rVV10", "starting_structure": "a calculated one from the Materials Project"}, "ground_state": {"method": "r²SCAN+rVV10", "program": "our DFT code", "energy_above_hull_meV_per_atom": 15, "magnetic_order": "none"}, "notes_on_the_results": {"notes": ["VASP then ran DD-RSH-CAM on seven of the defect's structures and on the perfect cell, with the atoms held. Those are the states that were stable in r²SCAN or might become so, and the hybrid hasn't tested any other charge. The valence-band top is the perfect cell's highest level, moved by r²SCAN's step from its k-point to the true top, and the gap of 4.3 eV is DD-RSH-CAM's by our DFT code. DD-RSH-CAM's share of exact exchange falls from 100% at short range to 19% at long range, which is the inverse of the crystal's electronic permittivity, and is half way between at 0.4 Å. Where a band edge is made of d levels whose shell isn't full, DD-RSH-CAM's gap can be far too wide: by 1 to 3 eV in the monoxides from MnO to NiO (Liu et al., 2020, J. Phys.: Condens. Matter 32, 015502). In our tests it is 0.7 eV too wide in TiO₂, whose shell is empty, and in LiCoO₂, whose cobalt has no moment, it is 6.5 eV where HSE06 gives 4.2.", "As the Fermi level rises through the gap, the defect's charge goes from +4 to +2, then 0, then −2. (+4/+2) lies 1.27 eV above the valence-band top and 3.04 eV below the conduction-band bottom. It takes more than one electron at once (negative U), and there the charge +3 lies 0.72 eV higher. (+2/0) lies 2.82 eV above the valence-band top and 1.49 eV below the conduction-band bottom. It takes more than one electron at once (negative U), and there the charge +1 lies 0.14 eV higher. (0/−2) lies 3.78 eV above the valence-band top and 0.53 eV below the conduction-band bottom. It takes more than one electron at once (negative U), and there the charge −1 lies 0.26 eV higher.", "Counting from the valence-band top, the study from r²SCAN+rVV10's energies, in HSE06's gap of 3.1 eV, has (+4/+2) at 0.89 eV; (+2/0) at 1.83 eV; (0/−2) at 2.71 eV. That puts (+4/+2) 2.25 eV, (+2/0) 1.31 eV and (0/−2) 0.42 eV below HSE06's conduction-band bottom.", "At a charge of −2, it has 2 V at 1.79 to 1.94 Å. At a charge of 0, it has 1 O at 1.44 Å, and one O atom has moved 0.7 Å away from it. At a charge of +2, with two unpaired electrons and 95% of the atoms' spin on two O, it has 1 O at 1.22 Å, and one V atom has moved 1.0 Å away from it. At a charge of +4, it has 2 O at 1.29 Å, and 2 V atoms have moved 1.1 Å away from it.", "At a charge of +4, DD-RSH-CAM leaves a force of 4.7 eV/Å, net of any in the perfect cell, on an atom, so that state might gain up to some tenths of an eV by relaxing.", "The remaining notes are on the crystal's structure and ground state.", "The crystal's relaxation began in space group P-1 with 14 atoms in the primitive cell, and ended within 0.03 Å of the higher symmetry of space group C2/m.", "The crystal lies 15 meV per atom above another structure of this formula, one from our own calculations in space group P4/n."]}, "run_times": {"this_property": ["Our DFT code, r²SCAN DFPT permittivity and Born charges with their ground state (7 atoms, 200 k-points, further k-points of its own for the field's response): 8 s on 16 vCPUs (AMD EPYC).", "Our DFT code, RPA@r²SCAN dielectric matrix at one q-point with its ground state (7 atoms, 6 k-points, 775 empty bands, 150 eV screening cutoff): 9 s on 4 vCPUs (AMD EPYC).", "Our DFT code, DD-RSH-CAM single point (7 atoms, 120 k-points): 36 s on 16 vCPUs (AMD EPYC).", "Our DFT code, DD-RSH-CAM's screened stand-in single point with band energies (7 atoms, 120 k-points, bands at 3 k-points): 41 s on 16 vCPUs (AMD EPYC).", "Our DFT code, r²SCAN single point, 2 runs (7 atoms): 4 s (120 k-points) and 8 s (480 k-points) on 4 vCPUs (AMD EPYC).", "Our DFT code, r²SCAN single point with band energies, 3 runs (7 atoms): from 4 s (192 k-points, bands at 4 k-points) to 7 s (120 k-points, bands at 165 k-points) on 4 vCPUs, summing to 16 s.", "Our DFT code, HSE06 single point with band energies (7 atoms, 120 k-points, bands at 3 k-points): 30 s on 16 vCPUs (AMD EPYC).", "Our DFT code, r²SCAN DFPT Γ-point phonons, permittivity and Born charges with their ground state (7 atoms, 200 k-points, further k-points of its own for the field's response): 40 s on 4 vCPUs (Intel Xeon 6975P-C).", "pydefect, finite-size charge corrections, 30 runs: 1 to 3 s each on 4 vCPUs, summing to 61 s.", "Its runs, timed or not, include those on the perfect crystal, and the semilocal search for the defect's structures."]}}